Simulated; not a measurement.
{"step": "As–H + H in a bond of the channel → bare As + H₂, in a cell of charge −1", "site": "a dangling bond on As, backed by one As, one Ga and one In", "place": "1.4 Å into the In₀.₅Ga₀.₅As from interface 2, the lower As-terminated (001) face of In₀.₅Ga₀.₅As under Al₂O₃", "stack": "Al₂O₃ on As-terminated In₀.₅Ga₀.₅As(001)", "series": ["H that takes the H off one passivated site (at H108, a dangling bond on As, backed by one As, one Ga and one In) in a stack of Al₂O₃ on As-terminated In₀.₅Ga₀.₅As(001), by that H", "the step X–H + H in a bond of the channel → bare X + H₂, in a cell of charge −1 (X is the site's own atom), at the dangling bonds in a stack of Al₂O₃ on As-terminated In₀.₅Ga₀.₅As(001)"], "model": "The clean cell has 247 atoms and is 11.8 × 11.7 Å in the plane. It repeats 20 Å of In₀.₅Ga₀.₅As and 12 Å of amorphous Al₂O₃, with no vacuum. The cell is a periodic stack of 20 Å of In₀.₅Ga₀.₅As(001), at its own r²SCAN lattice in the plane, and 12 Å of amorphous Al₂O₃, of about 3.2 g/cm³. The alloy is ordered, with In and Ga in alternate planes that are normal to the interface. The channel's two faces have 13 As–Al and 4 As–H bonds, and 4 As–As between their own atoms. The film has just enough oxygen to close every shell. The learned potentials NEP89 and PET-MAD melted the film and cooled it over about 110 ps, with restraints that kept the faces' chosen bonds, the layers and a small dipole, and kept it from crystallising. It was chosen from several such quenches for a clean gap and a weak field in the channel, in r²SCAN. r²SCAN made and undid 12 defects in it, to let it settle, and relaxed its atoms and its period. A real interface has many local structures, and this is only one model. Its faces' As was allowed to bond to the film's metal but not to O, which sets a large dipole. Seven As atoms there are threefold. In HSE06 the film's bands, and probably its defects' levels with them, lie 1.7 eV lower against the channel than on a cation-terminated (001) face, and the barrier for electrons is 1.1 eV in place of 2.8. Measured barriers are nearer the latter.", "method": "Plane-wave PAW DFT in our DFT code, with waves that fade out about a cutoff of 510 eV and end at 561, the one k-point (¼, ¼, ¼) and 0.01 eV of Gaussian smearing. A model of springs sketched routes for this step, with its possible partners and the sides from which they meet. A learned potential followed those, and proposed 4 routes. The meta-GGA r²SCAN took a single point at each one's top, and relaxed the ends of the lowest 3, with all atoms free in a fixed lattice. It ran a climbing-image nudged elastic band of five inner images on 2 of them, and the one with about the lowest top is given, with a preference for the named bonds and for low ends. The screened hybrid HSE06 then relaxed that route's ends and band again. The values in the double range-separated hybrid HISS are single points on HSE06's structures. A charge's periodic images are removed by this study's own solution of Komsa and Pasquarello's model for layered dielectrics. A band edge is the bulk's in the same functional, lined up by the potential in its layer. Every functional's start, top and end were solved with a search for lower electronic states. This is one step at one site of one model, and another mechanism can be lower. The energies have no vibrations, tunnelling or temperature.", "known_errors": "Against 10 measured activation energies of H₂'s reaction with dangling bonds and of the H's loss, with zero-point terms, HSE06 was 0.35 eV off on average (16% of their size). That missed our marks, but beat predicting no change between like cases. The others' mean misses were: HISS 0.36 eV (17%), r²SCAN 0.39 eV (18%). At the Si and Ge of a channel, its barriers counted from H₂ in the gas were on average 0.33 eV too low (21%), and its energies to free an H atom 0.48 eV too high (18%). Some of the measured barriers count from H₂ dissolved in the oxide, which could move that first error by 0.1 eV (6%) either way. Those are all in Si, SiGe, SiC or SiO₂, and no other material's, passivant's or step's energy was checked. This stack's HSE06 barrier for holes from In₀.₅Ga₀.₅As into amorphous Al₂O₃, as a mean over its interfaces, is 1.17 eV (44%) over one laboratory's measurement. This stack's HSE06 barrier for electrons from the valence edge of In₀.₅Ga₀.₅As into amorphous Al₂O₃, as a mean over its interfaces, is 1.76 eV (52%) under the median of 2 laboratories' measurements. In 162 cases drawn at random, a wider search from another seed found a top over 0.1 eV lower in r²SCAN for 11, by up to 1.05 eV (65% of its barrier). In 124 cases, VASP's r²SCAN barrier on the same structures differed by 0.01 eV on average (0.9%). A site alone was relaxed once from the clean stack's structure, with no search for lower forms. ", "notes": ["In HSE06 and r²SCAN H249 starts on As5 alone, and not midway in a bond."], "conventions": "The reaction energy is the end's less the start's. Each is this route's own local minimum, with the reactants or the products side by side, and their lowest form can lie well under it. Atoms keep their numbers in the clean stack, but for added ones and the site's own H, which follow those, and z runs across the layers. Each near atom is given in one periodic image, so a bond may cross the cell's edge. An IAO charge is an atom's charge in our DFT code's intrinsic atomic orbitals. This thin cell's gap is wider than the bulk's, so it can hold a carrier on atoms that it would leave in a thick layer.", "bonds_in_HSE06": {"broken": ["As5–Ga14", "As5–H249", "As8–H248", "In13–Al115"], "formed": ["As5–In13", "As5–Al115", "H248–H249"]}, "barrier_eV": {"HSE06": 1.36, "HISS": 1.59, "r²SCAN": 1.21}, "reverse_barrier_eV": {"HSE06": 1.27, "HISS": 1.43, "r²SCAN": 1.24}, "reaction_energy_eV": {"HSE06": 0.09, "HISS": 0.17, "r²SCAN": -0.03}, "eV over the neutral dangling bond alone, H₂ in the gas and an electron at the conduction edge of In₀.₅Ga₀.₅As": {"start": {"HSE06": -0.35, "HISS": -0.68, "r²SCAN": -0.13}, "top": {"HSE06": 1.01, "HISS": 0.91, "r²SCAN": 1.08}, "end": {"HSE06": -0.26, "HISS": -0.51, "r²SCAN": -0.16}}, "agreement_of_the_functionals": {"spread_of_the_barrier": "0.38 eV, or 28% of HSE06's barrier", "all_give_the_reaction_energy_one_sign": false}, "paths": {"HSE06": {"distance_along_it_angstrom": [0.0, 0.95, 2.01, 3.05, 4.37, 4.98, 5.95], "uncorrected_energy_eV": [0.0, 0.26, 1.36, 0.41, 0.14, 0.14, 0.08], "lengths_angstrom": {"As5–In13": [3.27, 3.25, 3.06, 2.67, 2.68, 2.69, 2.69], "As5–Ga14": [2.46, 2.49, 2.56, 2.88, 2.92, 2.92, 2.89], "As5–Al115": [3.45, 3.49, 3.35, 2.72, 2.54, 2.53, 2.54], "As5–H249": [1.55, 1.55, 1.81, 2.59, 2.81, 3.17, 2.49], "As8–H248": [1.5, 1.51, 1.77, 2.25, 2.86, 3.15, 3.21], "In13–Al115": [2.71, 2.71, 2.79, 3.1, 3.25, 3.25, 3.26], "Ga14–H249": [2.71, 2.65, 2.57, 2.77, 3.44, 3.51, 3.19], "H248–H249": [3.42, 2.34, 1.01, 0.76, 0.75, 0.75, 0.76]}}, "r²SCAN": {"distance_along_it_angstrom": [0.0, 0.96, 2.0, 2.7, 3.36, 4.52, 4.79], "uncorrected_energy_eV": [0.0, 0.25, 1.21, 0.61, 0.21, -0.03, -0.04], "lengths_angstrom": {"As5–In13": [3.25, 3.24, 3.04, 2.7, 2.67, 2.69, 2.69], "As5–Ga14": [2.46, 2.49, 2.56, 2.74, 2.91, 2.89, 2.88], "As5–Al115": [3.45, 3.53, 3.4, 2.99, 2.64, 2.54, 2.53], "As5–H249": [1.54, 1.55, 1.79, 2.38, 2.64, 2.49, 2.49], "As8–H248": [1.5, 1.51, 1.75, 2.11, 2.35, 3.1, 3.21], "In13–Al115": [2.7, 2.71, 2.77, 2.96, 3.15, 3.25, 3.26], "Ga14–H249": [2.72, 2.64, 2.57, 2.7, 2.85, 3.06, 3.17], "H248–H249": [3.43, 2.32, 1.03, 0.77, 0.75, 0.76, 0.76]}}}, "hydrogen's_vibrations_in_r²SCAN": {"moving_atoms_with_all_others_held": ["H248", "H249"], "harmonic_modes_per_cm": {"start": [489, 502, 620, 661, 1949, 2212], "top": ["784i", 565, 733, 918, 1026, 1294], "end": [215, 406, 464, 518, 714, 3937]}, "zero_point_energy_to_add_eV": {"barrier": {"H": -0.118, "D": -0.083}, "reverse_barrier": {"H": -0.107, "D": -0.075}, "reaction_energy": {"H": -0.011, "D": -0.008}}}, "rates": {"about": "Estimates as (kT/h) exp(−barrier/kT), with any zero-point term above, and with no entropy or tunnelling. They are for atoms that already lie as at that end, so the supply of a reactant isn't in them. A barrier under 0.15 eV has none, nor has a path with no top between its ends, or an end that is held or that lies over a dip. The isotope ratio is from the harmonic partition functions of the modes above. An error of 0.1 eV is a factor of 18 at 125 °C, and of 6 at 400 °C.", "forward at 125 °C": {"log10_per_second": {"HSE06": -2.8, "HISS": -5.7, "r²SCAN": -0.9}, "spread_in_decades": 4.8, "rate_over_that_with_D_for_every_moving_H": 3.2}, "forward at 400 °C": {"log10_per_second": {"HSE06": 3.8, "HISS": 2.1, "r²SCAN": 5.0}, "spread_in_decades": 2.9, "rate_over_that_with_D_for_every_moving_H": 2.1}, "reverse at 125 °C": {"log10_per_second": {"HSE06": -1.8, "HISS": -3.8, "r²SCAN": -1.4}, "spread_in_decades": 2.4, "rate_over_that_with_D_for_every_moving_H": 3.9}, "reverse at 400 °C": {"log10_per_second": {"HSE06": 4.4, "HISS": 3.2, "r²SCAN": 4.7}, "spread_in_decades": 1.5, "rate_over_that_with_D_for_every_moving_H": 2.6}}, "electrons_in_HSE06": {"gap of In₀.₅Ga₀.₅As, eV": 0.52, "start": {"iao_charges": {"H248": 0.01, "H249": -0.01, "As8": 0.1, "As5": -0.26, "Ga14": 0.09}}, "top": {"iao_charges": {"H248": 0.06, "H249": -0.03, "As8": -0.06, "As5": -0.25, "Ga14": 0.08}, "localised orbitals over the valence edge of In₀.₅Ga₀.₅As": [{"eV": 1.34, "spin": "both", "filling": 0.0, "largest_shares": {"As5": 0.12, "As8": 0.09, "As7": 0.08, "H248": 0.06}}]}, "end": {"iao_charges": {"H248": 0.04, "H249": -0.03, "As8": -0.14, "As5": -0.46, "Ga14": 0.13}}}, "ends_in_HSE06": {"start": [{"atom": "H248", "bonds_angstrom": {"As8": 1.503}}, {"atom": "H249", "bonds_angstrom": {"As5": 1.545}}, {"atom": "As8", "bonds_angstrom": {"H248": 1.503, "As7": 2.467, "Ga14": 2.527, "In11": 2.62}, "bond_angles_degrees": [98.9, 104.9, 109.9, 111.8, 112.3, 118.1]}, {"atom": "As5", "bonds_angstrom": {"H249": 1.545, "Al147": 2.391, "Ga14": 2.462}, "bond_angles_degrees": [81.8, 86.9, 116.4]}, {"atom": "Ga14", "bonds_angstrom": {"As5": 2.462, "As23": 2.485, "As22": 2.502, "As8": 2.527}, "bond_angles_degrees": [85.7, 89.4, 109.9, 111.9, 121.0, 142.7]}], "end": [{"atom": "H248", "bonds_angstrom": {"H249": 0.762}}, {"atom": "H249", "bonds_angstrom": {"H248": 0.762}}, {"atom": "As8", "bonds_angstrom": {"Ga14": 2.493, "As7": 2.497, "In11": 2.629}, "bond_angles_degrees": [95.3, 100.6, 108.3]}, {"atom": "As5", "bonds_angstrom": {"Al147": 2.503, "Al115": 2.536, "In13": 2.691}, "bond_angles_degrees": [67.9, 77.0, 142.4]}, {"atom": "Ga14", "bonds_angstrom": {"As23": 2.477, "As8": 2.493, "As22": 2.501}, "bond_angles_degrees": [102.0, 112.1, 123.3]}]}, "near_atoms_in_HSE06_angstrom": {"start": {"H249": [0.24, 0.82, 0.21], "H248": [0.07, -2.47, -0.7], "As5": [-1.25, 1.19, 0.36], "Ga14": [-1.2, -0.72, 1.91], "Al147": [-1.48, 0.67, -1.96], "As8": [-0.29, -2.76, 0.73], "O241": [-0.46, -0.76, -2.56], "As1": [2.88, 0.12, 0.34], "In9": [1.92, 2.13, 1.72], "O193": [-0.16, 1.82, -2.85], "As22": [0.28, 0.72, 3.33], "Al182": [1.12, -1.04, -3.24], "O205": [-2.97, -0.67, -2.19], "Al233": [-1.84, -1.85, -2.94], "O159": [2.8, -0.73, -2.82], "O112": [-2.64, 1.94, -2.59], "As6": [0.7, 4.15, 0.5], "Al130": [3.9, 0.34, -1.85], "In11": [1.78, -3.79, 1.98], "O167": [-1.14, -3.4, -2.79], "Al115": [-4.0, 2.28, -1.42], "In13": [-4.21, 2.23, 1.28], "As7": [-1.81, -4.67, 0.36], "As23": [-2.65, -2.19, 3.29], "O136": [1.64, -2.61, -3.95], "Al111": [-1.06, -5.01, -2.09], "O156": [0.84, -5.11, -2.38]}, "top, those over 0.1 Å from the start": {"H249": [0.0, 0.0, 0.0], "H248": [0.07, -0.99, -0.17], "As5": [-1.42, 1.06, 0.36], "Ga14": [-1.26, -0.85, 2.08], "As8": [-0.19, -2.56, 0.62], "In9": [1.82, 2.11, 1.66], "In11": [1.77, -3.7, 1.92], "O167": [-1.06, -3.41, -2.88], "In13": [-4.06, 2.23, 1.36], "As7": [-1.74, -4.51, 0.32], "As23": [-2.74, -2.28, 3.38]}, "end, those over 0.1 Å from the start": {"H249": [0.16, 0.93, -0.43], "H248": [0.73, 0.43, -0.43], "As5": [-2.16, 1.46, 0.28], "Ga14": [-1.27, -0.81, 1.83], "As8": [-0.3, -2.52, 0.29], "As1": [2.99, 0.2, 0.36], "As22": [0.12, 0.8, 3.13], "O205": [-2.93, -0.76, -2.21], "Al233": [-1.76, -1.91, -2.95], "O112": [-2.59, 1.84, -2.8], "As6": [0.7, 4.26, 0.48], "In11": [1.55, -3.57, 1.84], "O167": [-1.0, -3.47, -2.95], "Al115": [-3.8, 2.21, -1.51], "In13": [-4.27, 2.34, 1.71], "As7": [-1.79, -4.53, 0.32]}}, "other_routes_in_r²SCAN": ["Its top lies 0.31 eV under the given one's, and in it As7–As8 also breaks, As1–H248 also forms and H248–H249 doesn't change as named."], "run_times": ["r²SCAN relaxation in our DFT code (247 atoms): 162 s on 16 vCPUs (AMD EPYC).", "r²SCAN single point with a search for lower states in our DFT code, 6 runs (246 to 248 atoms): 108 to 483 s each on 32 vCPUs (AMD EPYC, Intel Xeon).", "sketches of the reaction's routes from a model of springs: 3 s on 2 vCPUs (AMD EPYC).", "searches for saddles and their ends with a learned potential, and not DFT (248 atoms): 104 s on one shared H100.", "r²SCAN single point in our DFT code, 4 runs (248 atoms): 72 to 166 s each on 16 vCPUs (AMD EPYC, Intel Xeon).", "r²SCAN relaxation of a reaction's end in our DFT code, 7 runs (246 to 248 atoms): 187 to 426 s each on 16 vCPUs (AMD EPYC, Intel Xeon).", "r²SCAN elastic band in our DFT code, 2 runs (248 atoms): 691 to 1,572 s each on 32 vCPUs (AMD EPYC, Intel Xeon).", "HSE06 relaxation in our DFT code (247 atoms): 280 s on 32 vCPUs (AMD EPYC).", "HSE06 single point with a search for lower states in our DFT code, 2 runs (246 to 247 atoms): 49 to 54 s each on one H200.", "HSE06 relaxation of a reaction's end in our DFT code (248 atoms): 473 s on 32 vCPUs (Intel Xeon).", "HSE06 relaxation of a reaction's end in our DFT code (248 atoms): 21 s on one H100.", "HSE06 elastic band in our DFT code (248 atoms): 143 s on one H100.", "HSE06 single point with a search for lower states in our DFT code, 4 runs (248 atoms): 53 to 75 s each on one H100.", "HSE06 relaxation of a reaction's end in our DFT code (246 atoms): 35 s on one H200.", "HISS single point with a search for lower states in our DFT code, 4 runs (248 atoms): 68 to 123 s each on one H100.", "HISS single point with a search for lower states in our DFT code, 2 runs (246 to 247 atoms): 68 to 81 s each on one H200.", "r²SCAN displacements of hydrogen in our DFT code, 3 runs (248 atoms): 991 to 1,069 s each on 16 vCPUs (Intel Xeon)."]}